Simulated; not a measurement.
{"formula": "LaAsS", "space_group": "Pnma", "property": "dilute substitutional solute", "of": {"solute": "Nb"}, "method": {"name": "r²SCAN supercell, relaxed in a fixed cell and corrected for its strain", "program": "dft", "known_error": "In pure non-magnetic metals, plain r²SCAN missed 22 measured heats of solution by 0.13 eV on average and up to 0.5, 32 changes of volume by 0.6 Å³ and up to 3.8, with transition metals' the worst, and 18 bindings with a vacancy by 0.07 eV and up to 0.2, and all three heats at saturation were 0.3 to 0.7 eV too high; no compound was checked."}, "notes": ["One atom of Nb took the place of one of La or As or S in a supercell of 96 atoms that repeats every 11.4 Å, and the atoms were relaxed in the fixed cell. Each of three unlike sites was calculated."], "caution": "Some of these results are doubtful; see the notes after them.", "values": {"replaces": "La", "heat_of_solution_from_its_element_eV": 0.19, "chemical_potential_of_the_replaced_atom_for_that_heat_from_its_element_eV": -4.53, "heat_of_solution_at_saturation_eV": 2.04, "change_of_volume_Å3_per_solute_atom": -17.2}, "structure": {"cell": {"a": 17.784, "b": 3.975, "c": 4.083}, "sites": [["La", "4c", 0.1464, 0.25, 0.2305], ["As", "4c", 0.0025, 0.25, 0.6965], ["S", "4c", 0.3142, 0.25, 0.2335]], "relaxed_in": "r²SCAN", "starting_structure": "a calculated one from the Materials Project"}, "ground_state": {"method": "r²SCAN", "program": "dft", "energy_above_hull_meV_per_atom": 0, "magnetic_order": "none"}, "notes_on_the_results": {"notes": ["Its heat of solution on La is 0.19 eV, counted from bcc Nb (space group Im-3m). That is for the growth of the host that favours the solute most, with a chemical potential, counted from the element at 0 K, of −4.53 eV for La, in equilibrium with elemental As and solid La₂S₃ from the Materials Project. The heat would be 2.48 eV on As and 2.90 eV on S, in the growth that favours each. So those differences needn't be site preferences. The Nb prefers the site of La to that of As by 2.71 eV where the host is grown poorest in La, the site of La to that of As by 1.01 eV where it is poorest in As, and the site of La to that of As by 1.79 eV where it is poorest in S. At saturation the heat on La is 2.04 eV, with chemical potentials, counted from the elements at 0 K, of −1.82 eV for Nb and −4.50 eV for La, in equilibrium with elemental As, solid NbAs₂ from the Materials Project and solid La₈Nb₇S₂₂ from the Materials Project. The higher the heat at saturation, the less dissolves.", "With the Nb on La, relaxing moves the nearest atoms: 5 S by 0.25 Å inwards on average; 4 As by 0.22 to 0.36 Å inwards. The Nb ends 0.20 Å off the site, and as nearest neighbours has 5 S at 2.72 to 2.94 Å and 4 As at 2.81 to 2.86 Å. By the cell's stress and the host's bulk modulus, each atom of Nb would shrink the crystal by 17.2 Å³, or 72% of a mean atom's volume. For the fixed cell's strain, 0.02 eV has been taken off its energy there. For a large misfit, larger cells changed the heats by up to 0.2 eV in our three tests, and may change them by more. The Nb has next to no moment.", "On As the Nb would change the volume by +4.2 Å³, ends 0.71 Å off the site, has a moment of 1.49 μB, and has 4 As at 2.71 to 2.96 Å, 2 S at 2.92 Å and 2 La at 3.10 to 3.13 Å.", "With the Nb on S, a check fails. With the atom put back, the supercell doesn't return to the crystal's state, but stays 0.24 eV above it. It seems to shift the Fermi level of so small a supercell, which can make its energy far too high. That bears only on a much dearer site's figure.", "No site between the atoms was calculated. Each cell was relaxed again after the Nb had been pushed 0.3 Å off its place, so that no symmetry could hold it. That lowered the cell's energy by 0.33 eV for the lone Nb on As, and the results above are for that form. A lower form may still have been missed. Zero-point motion and the entropy of vibrations are left out.", "Only the neutral solute was calculated. The host's bands only touch or overlap slightly, so the real crystal may have a gap, and a charged solute may then cost less.", "The remaining notes are on the crystal's structure and ground state.", "Learned potentials relaxed some other structures of this formula and put them higher, and DFT didn't calculate them, so one may still be lower.", "The ground state's bands, in r²SCAN, touch or overlap only slightly, and that functional can close a real gap."]}, "run_times": {"this_property": ["Choice of a supercell: 3 s on 16 vCPUs (AMD EPYC).", "r²SCAN single point, 3 runs (12 atoms, 256 k-points): 28 to 30 s each on 4 vCPUs (AMD EPYC), summing to 86 s.", "r²SCAN single point, 12 runs (96 atoms): from 60 s (4 k-points, spin-polarised) to 17 min (32 k-points, spin-polarised) on 16 vCPUs (AMD EPYC), summing to 69 min.", "r²SCAN relaxation in a fixed cell, 14 runs (96 atoms, 4 k-points): from 45 s (5 steps) to 8.0 min (spin-polarised, 6 steps) on 16 vCPUs (AMD EPYC), summing to 41 min.", "Together these used 29 vCPU-hours.", "Its runs, timed or not, include those on the perfect crystal, but not any shared ones behind its elements' energies and its competing phases."]}}